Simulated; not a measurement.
{"formula": "NaTl4Cl5", "space_group": "C2/m", "property": "effective masses", "method": {"name": "r²SCAN+rVV10 without spin–orbit coupling or phonons, as the bare bands' conductivity masses, averaged over each edge's carriers at 300 K", "program": "The DFT code and BoltzTraP2 26.3.1", "known_error": "Without spin–orbit coupling, masses in compounds of Tl, Pb, Bi, Po or At can be far off, and in our tests on two lead chalcogenides were about four times the measured ones or more."}, "notes": ["A carrier's mass is the harmonic mean over directions.", "The distance to the next band is the least at one k-point, among the states within 0.1 eV of the edge.", "Spin–orbit coupling on its heavy atoms can change the masses markedly.", "Coordinates of k are in the reciprocal axes of the conventional cell.", "The remaining notes are on the crystal's structure and ground state.", "Without spin–orbit coupling, the gap in r²SCAN+rVV10 of a halide of Tl or Pb is typically about 10% too narrow.", "With spin–orbit coupling a gap in r²SCAN+rVV10 is usually too narrow, so it needn't be nearer the real one than the gap without."], "structure": {"cell": {"a": 14.832, "b": 4.268, "c": 10.869, "beta": 120.7}, "sites": [["Na", "2a", 0, 0, 0], ["Tl", "4i", 0.1982, 0, 0.8155], ["Tl", "4i", 0.3902, 0, 0.5981], ["Cl", "2c", 0, 0, 0.5], ["Cl", "4i", 0.1871, 0, 0.2623], ["Cl", "4i", 0.4242, 0, 0.0976]], "relaxed_in": "r²SCAN+rVV10", "starting_structure": "a calculated one, made by putting other elements into a structure from the Materials Project or the Crystallography Open Database and relaxing it with the learned potential PET-OMat"}, "values": {"electron_mass_mₑ": 0.41, "electron_masses_by_direction_mₑ": {"along b": 0.34, "at 14° from [10−1]": 0.43, "at 6° from [101]": 0.5}, "electron_density_of_states_mass_mₑ": 0.65, "effective_density_of_conduction_states_at_300_K_per_cm3": 1.3e+19, "conduction_bottom_at": "zone-boundary point k = (0.5, 0.5, −0.5)", "distance_to_the_next_conduction_band_eV": 0.89, "hole_mass_mₑ": 1.3, "hole_masses_by_direction_mₑ": {"along b": 0.88, "at 20° from c": 1.2, "at 20° from the normal to the bc plane": 2.8}, "hole_density_of_states_mass_mₑ": 2.8, "effective_density_of_valence_states_at_300_K_per_cm3": 1.1e+20, "valence_top_at": "near k = (0.2, 0, 0.4)", "distance_to_the_next_valence_band_eV": 0.16}, "ground_state": {"method": "r²SCAN+rVV10", "program": "dft", "energy_above_hull_meV_per_atom": 38, "magnetic_order": "none"}, "run_times": {"this_property": ["r²SCAN+rVV10 single point with band energies, 6 runs (10 atoms, 36 k-points): from 7 s (bands at 62 k-points) to 15 s (bands at 281 k-points) on 16 vCPUs (Intel Xeon), summing to 63 s.", "r²SCAN+rVV10 single point with band energies (10 atoms, 36 k-points, bands at 1 k-point): 4 s on 4 vCPUs (AMD EPYC).", "BoltzTraP2, band interpolation and Boltzmann transport (10 atoms, 3 bands, 622 irreducible k-points): 30 s on 4 vCPUs (Intel Xeon).", "Together these used 19 vCPU-minutes."]}}